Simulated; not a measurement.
{"formula": "C12H26Cl2N2O4Pd", "space_group": "P-1", "property": "Bader charges", "method": {"name": "r²SCAN+rVV10, with Bader's analysis of the density", "program": "our DFT code", "known_error": "In our tests on over 100 crystals, our DFT code's and VASP's mean charges of an element differed by 0.01 e in the median, and by about 0.3 e at most, in perchlorates, where our DFT code's match a calculation with all the electrons."}, "notes": ["Sites are numbered by element in the order of the structure's list, and are given only where an element's atoms differ by 0.05 e or more.", "A Bader charge is not an oxidation state: in a salt it's usually smaller, and in an alloy it also counts how the atoms share the space.", "Our own script averages the atoms' charges, and gives any maximum of the density on a bond between two like atoms of a non-metal or metalloid to those atoms.", "The remaining notes are on the crystal's structure and ground state.", "In a crystal of molecules, the gap in r²SCAN+rVV10 was typically 35 to 45% narrower than by G₀W₀ in our tests."], "structure": {"cell": {"a": 6.521, "b": 7.73, "c": 7.763, "alpha": 84.04, "beta": 81.16, "gamma": 87.53}, "sites": [["N", "2i", 0.257, 0.8539, 0.9033], ["H", "2i", 0.0328, 0.5103, 0.6484], ["H", "2i", 0.0604, 0.022, 0.6346], ["H", "2i", 0.1168, 0.373, 0.8253], ["H", "2i", 0.1354, 0.6074, 0.9744], ["H", "2i", 0.205, 0.2923, 0.4445], ["H", "2i", 0.2003, 0.7322, 0.6863], ["H", "2i", 0.2669, 0.9784, 0.4644], ["H", "2i", 0.3253, 0.5374, 0.234], ["H", "2i", 0.3745, 0.3997, 0.555], ["H", "2i", 0.3781, 0.922, 0.9288], ["H", "2i", 0.4089, 0.6105, 0.9344], ["H", "2i", 0.41, 0.7559, 0.2087], ["H", "2i", 0.4565, 0.8071, 0.6738], ["Pd", "1a", 0, 0, 0], ["C", "2i", 0.07, 0.375, 0.6955], ["C", "2i", 0.2276, 0.9993, 0.6034], ["C", "2i", 0.2503, 0.3055, 0.573], ["C", "2i", 0.2694, 0.6774, 0.9962], ["C", "2i", 0.2854, 0.6729, 0.1894], ["C", "2i", 0.2918, 0.8393, 0.7112], ["O", "2i", 0.1053, 0.7296, 0.2981], ["O", "2i", 0.335, 0.145, 0.6404], ["Cl", "2i", 0.2215, 0.1768, 0.108]], "relaxed_in": "r²SCAN+rVV10", "starting_structure": "a measured one from the Crystallography Open Database"}, "values": {"mean_charges_e": {"N": -1.02, "H": 0.07, "Pd": 0.74, "C": 0.43, "O": -1.13, "Cl": -0.6}, "charges_of_unlike_sites_e": {"H1": 0.01, "H2": 0.07, "H3": 0.04, "H4": 0.04, "H5": 0.04, "H6": 0.04, "H7": 0.05, "H8": 0.01, "H9": 0.01, "H10": 0.42, "H11": 0.03, "H12": 0.08, "H13": 0.05, "C1": 0.49, "C2": 0.48, "C3": 0.52, "C4": 0.31, "C5": 0.51, "C6": 0.3}, "mean_basin_volumes_Å3": {"N": 9.0, "H": 5.8, "Pd": 16.2, "C": 7.3, "O": 13.0, "Cl": 29.5}}, "ground_state": {"method": "r²SCAN+rVV10", "program": "our DFT code", "energy_above_hull_meV_per_atom": 202, "magnetic_order": "none"}, "run_times": {"this_property": ["Our DFT code, r²SCAN+rVV10 single point with Bader charges (47 atoms, 112 k-points): 25 s on 16 vCPUs (AMD EPYC)."]}}